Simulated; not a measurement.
{"formula": "Y3GaSe6", "space_group": "Cmc2_1", "property": "orbital make-up of the electronic states", "method": {"name": "r²SCAN+rVV10, with Löwdin's projections of the states", "program": "our DFT code", "known_error": "In our tests on 61 crystals, our DFT code and VASP agreed within 0.05 eV on a centre and 1 point on a share nine times in ten, but another choice of orbitals often changes a share by 10 to 60% of itself, and typically moves a centre by 0.1 eV, or by 0.3 for an early metal's d and 0.7 for a metal's p."}, "notes": ["Our DFT code projects the states on free atoms' orbitals, made orthogonal by Löwdin's method, and our own script averages over energy, so counts and shares are approximate.", "A shell's centre is the mean energy of the middle 80% of its filled states, over all its element's atoms, and its marks are the means around their 10% and 90% points. Its count includes its share of the bonds, so a formally empty shell has one too.", "Energies are from the valence-band top, and states are counted down to −17 eV. A shell may have gaps between its marks, so its centre is a mean and needn't be a level. Weight in a distant band can pull a mark far out, and the centre too.", "The shares of the highest filled and the lowest empty state are means over any states that are degenerate with them. Those within 0.3 eV can differ, since a flatter band nearby can outweigh that state.", "The rest of the states lies in shells that aren't named, such as most elements' outer s, or in no orbital, as between the atoms. Most metals' empty p shells aren't projected on, so their neighbours' counts and shares take in part of that weight.", "The d shell of Y is wide enough to take in part of the neighbours' states, so its weight in the filled states can be too high.", "These states are calculated without spin–orbit coupling, which would split Se 4p.", "The remaining notes are on the crystal's structure and ground state.", "The gap in r²SCAN+rVV10 is typically 20 to 30% too narrow, by our tests."], "values": {"filled_shells": {"Y 4d": {"electrons_per_atom": 1.7, "centre_eV": null, "lower_mark_eV": null, "upper_mark_eV": -0.8}, "Ga 4s": {"electrons_per_atom": 1.0, "centre_eV": -7.25, "lower_mark_eV": -13.2, "upper_mark_eV": -4.6}, "Ga 4p": {"electrons_per_atom": 1.7, "centre_eV": null, "lower_mark_eV": null, "upper_mark_eV": -1.7}, "Se 4p": {"electrons_per_atom": 4.7, "centre_eV": -2.11, "lower_mark_eV": -4.0, "upper_mark_eV": -0.6}}, "shares_within_0.3_eV_of_the_valence_band_top_percent": {"Se 4p": 89, "Y 4d": 9, "the rest": 2}, "shares_within_0.3_eV_of_the_conduction_band_bottom_percent": {"Y 4d": 61, "Ga 4s": 14, "Se 4p": 13, "Ga 4p": 3, "the rest": 9}, "shares_of_the_highest_filled_state_percent": {"Se 4p": 91, "Y 4d": 8, "the rest": 1}, "shares_of_the_lowest_empty_state_percent": {"Y 4d": 54, "Ga 4s": 21, "Se 4p": 15, "Ga 4p": 1, "the rest": 9}}, "structure": {"cell": {"a": 11.151, "b": 13.799, "c": 6.703}, "sites": [["Y", "4a", 0, 0.0963, 0], ["Y", "8b", 0.1834, 0.4019, 0.1003], ["Ga", "4a", 0, 0.2974, 0.6357], ["Se", "4a", 0, 0.2811, 0.281], ["Se", "4a", 0, 0.4597, 0.7826], ["Se", "8b", 0.1632, 0.0351, 0.2984], ["Se", "8b", 0.1677, 0.2321, 0.8171]], "relaxed_in": "r²SCAN+rVV10", "starting_structure": "a calculated one from the Alexandria database"}, "ground_state": {"method": "r²SCAN+rVV10", "program": "our DFT code", "energy_above_hull_meV_per_atom": 10, "magnetic_order": "none"}, "notes_on_the_results": {"notes": ["Part of Y 4d lies far down, among the s bands, which pull its lower mark down to −10.9 eV, and can pull its centre too, which comes out at −3.01 eV, so neither is given as a value.", "Part of Ga 4p lies far down, among the s bands, which pull its lower mark down to −12.5 eV, and can pull its centre too, which comes out at −5.67 eV, so neither is given as a value."]}, "run_times": {"this_property": ["Our DFT code, r²SCAN+rVV10 single point with density of states (20 atoms, 36 k-points, 441-point k-mesh for the density of states): 1.7 min on 16 vCPUs (AMD EPYC)."]}}